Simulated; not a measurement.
{"formula": "C16H8O10Sc2", "space_group": "I4_122", "property": "phonon spectrum", "method": {"name": "harmonic phonons by finite displacements in r²SCAN+rVV10", "program": "Our DFT code for the forces and phonopy 4.13 for the interpolation, with our own scripts for the force constants and sums", "known_error": "In our tests of r²SCAN, 11 of 136 crystals with a measured structure had an imaginary mode, and in 7 crystals whose lowest mode was at 20i to 73i cm⁻¹, VASP's lay within 9 cm⁻¹ of it."}, "notes": ["The force constants are from frozen waves at 2 distinct wavevectors, on a superlattice that is at least 12 Å across.", "The LO–TO splitting is from Born charges and ε∞ found by perturbation theory in our DFT code with r²SCAN.", "The zone's boundary is listed only where a wave doubles the cell.", "The dispersion's lines are in the reciprocal axes of the conventional cell, and run from Γ up to the wave that doubles the primitive cell. A point with * is interpolated, which is least sure for the lowest branches, and can make a real mode imaginary. At ζ = 0 the longitudinal modes have their shift for that direction. Only the lowest and the highest modes are listed, and … stands for the rest.", "A negative frequency is an imaginary one.", "Wavevectors q are in the reciprocal axes of the conventional cell. After ≡ comes the shortest equivalent one.", "The remaining notes are on the crystal's structure and ground state.", "The gap in r²SCAN+rVV10 is typically 20 to 30% too narrow, by our tests."], "caution": "Some of these results are doubtful; see the notes after them.", "values": {"has_imaginary_modes": true, "most_imaginary_frequency_cm-1": -69, "most_imaginary_at": "q = (0, 0, 1) ≡ (1, 0, 0)", "highest_frequency_cm-1": 3850, "optical_frequencies_at_gamma_cm-1": [-64, 45, 45, 60, 60, 80, 80, 82, 83, 89, 96, 111, 111, 114, 117, 121, 130, 130, 132, 138, 138, 156, 156, 156, 170, 170, 171, 172, 181, 183, 183, 184, 184, 191, 191, 196, 198, 201, 205, 206, 206, 224, 231, 236, 242, 242, 244, 251, 256, 256, 265, 268, 268, 277, 277, 306, 306, 322, 345, 349, 367, 377, 377, 402, 408, 408, 438, 438, 438, 440, 444, 465, 466, 467, 468, 471, 473, 473, 475, 483, 483, 485, 499, 499, 511, 532, 532, 574, 574, 582, 588, 594, 616, 631, 631, 656, 656, 663, 667, 702, 702, 708, 708, 711, 711, 715, 715, 715, 739, 739, 739, 765, 773, 782, 782, 786, 786, 809, 809, 811, 811, 820, 829, 927, 927, 944, 944, 955, 955, 956, 956, 958, 958, 958, 958, 962, 962, 966, 966, 968, 968, 1012, 1012, 1020, 1020, 1108, 1108, 1132, 1132, 1137, 1137, 1169, 1170, 1213, 1213, 1272, 1272, 1272, 1272, 1322, 1326, 1362, 1362, 1375, 1375, 1395, 1395, 1407, 1407, 1420, 1422, 1437, 1437, 1461, 1462, 1463, 1472, 1476, 1476, 1480, 1480, 1552, 1552, 1555, 1557, 1560, 1609, 1609, 1612, 1622, 1622, 1629, 1633, 1633, 1635, 1635, 1658, 3179, 3179, 3179, 3180, 3186, 3186, 3186, 3186, 3209, 3209, 3210, 3210, 3849, 3849, 3849, 3850], "frequencies_at_zone_boundary_cm-1": {"q = (0, 0, 1) ≡ (1, 0, 0)": [-69, 14, 46, 51, 58, 58, 61, 71, 73, 79, 82, 82, 91, 91, 101, 101, 109, 111, 122, 127, 136, 137, 149, 152, 160, 160, 160, 161, 164, 164, 170, 173, 175, 175, 176, 181, 190, 190, 205, 205, 205, 210, 216, 218, 218, 221, 221, 244, 244, 244, 246, 248, 260, 260, 264, 276, 276, 303, 303, 318, 341, 346, 346, 355, 362, 368, 390, 416, 416, 420, 432, 438, 447, 457, 457, 466, 466, 467, 472, 472, 477, 486, 487, 498, 498, 503, 511, 511, 529, 530, 570, 581, 588, 588, 608, 608, 627, 629, 653, 663, 665, 665, 698, 704, 706, 707, 711, 715, 716, 717, 723, 736, 736, 739, 770, 770, 782, 784, 786, 786, 809, 809, 811, 811, 825, 825, 926, 927, 944, 944, 955, 956, 956, 956, 958, 958, 958, 958, 960, 963, 966, 967, 968, 968, 1012, 1012, 1020, 1020, 1108, 1108, 1132, 1133, 1136, 1138, 1169, 1169, 1213, 1213, 1272, 1272, 1272, 1272, 1323, 1323, 1361, 1366, 1375, 1375, 1394, 1397, 1397, 1421, 1424, 1424, 1436, 1461, 1461, 1464, 1467, 1467, 1475, 1475, 1479, 1479, 1552, 1555, 1555, 1555, 1560, 1607, 1607, 1612, 1619, 1627, 1628, 1632, 1632, 1642, 1650, 1650, 3179, 3180, 3180, 3180, 3186, 3186, 3186, 3186, 3209, 3209, 3210, 3210, 3849, 3849, 3849, 3850]}, "dispersion_cm-1": {"(ζ, 0, 0)": {"ζ = 0": [-64, 0, 0, 0, 45, 46, 60, 60, 79, 80, 82, 83, 89, 96, 111, 112, 114, 117, "…", 3210, 3849, 3849, 3849, 3850], "ζ = 1/2*": [-66, 32, 41, 43, 46, 53, 61, 70, 71, 72, 78, 85, 95, 99, 102, "…", 3210, 3849, 3849, 3849, 3850], "ζ = 1": [-69, 15, 46, 51, 58, 58, 61, 71, 73, 79, 82, 82, 91, 91, 101, 101, 109, 111, 122, "…", 3209, 3209, 3210, 3210, 3849, 3849, 3849, 3850]}, "(ζ, ζ, 0)": {"ζ = 0": [-64, 0, 0, 0, 45, 46, 60, 60, 79, 80, 82, 83, 89, 96, 111, 112, 114, 117, "…", 3210, 3849, 3849, 3849, 3850], "ζ = 1/4*": [-65, -23, 29, 40, 44, 53, 60, 65, 70, 74, 84, 84, 93, 95, 103, "…", 3210, 3849, 3849, 3849, 3850], "ζ = 1/2*": [-68, -28, 15, 43, 48, 54, 64, 65, 68, 74, 79, 81, 94, 94, 101, "…", 3210, 3210, 3849, 3849, 3849, 3850]}, "(0, 0, ζ)": {"ζ = 0": [-63, 0, 0, 0, 45, 45, 60, 60, 79, 79, 82, 84, 89, 96, 111, 111, 114, 117, 121, 130, 130, 132, "…", 3210, 3210, 3849, 3849, 3849, 3850], "ζ = 1/2*": [-27, 27, 29, 37, 39, 58, 64, 67, 69, 77, 82, 89, 90, 98, 104, "…", 3210, 3849, 3849, 3849, 3850], "ζ = 1": [-69, 15, 46, 51, 58, 58, 61, 71, 73, 79, 82, 82, 91, 91, 101, 101, 109, 111, 122, "…", 3209, 3209, 3210, 3210, 3849, 3849, 3849, 3850]}}, "density_of_states": {"bin_width_cm-1": 200, "percent_of_modes": [18, 12, 13, 12, 11, 6, 7, 9, 5, 0, 0, 0, 0, 0, 0, 4, 2, 0, 0, 2], "percent_imaginary": 0.5}, "mean_frequency_cm-1": null, "zero_point_energy_meV_per_atom": null, "vibrational_entropy_J_per_K_mol_atoms": null, "isochoric_heat_capacity_J_per_K_mol_atoms": null}, "structure": {"cell": {"a": 15.372, "c": 12.447}, "sites": [["Sc", "8e", 0.1836, 0.8164, 0], ["H", "8c", 0, 0, 0.1279], ["H", "8f", 0.693, 0.25, 0.125], ["H", "16g", 0.0636, 0.6245, 0.8254], ["C", "8c", 0, 0, 0.2148], ["C", "8c", 0, 0, 0.4407], ["C", "16g", 0.0365, 0.5689, 0.8669], ["C", "16g", 0.038, 0.5682, 0.9788], ["C", "16g", 0.082, 0.6403, 0.0377], ["O", "8f", 0.7555, 0.25, 0.125], ["O", "16g", 0.0995, 0.7087, 0.9862], ["O", "16g", 0.1006, 0.6277, 0.1352]], "relaxed_in": "r²SCAN+rVV10", "starting_structure": "a measured one from the Crystallography Open Database"}, "ground_state": {"method": "r²SCAN+rVV10", "program": "our DFT code", "energy_above_hull_meV_per_atom": 170, "magnetic_order": "none"}, "notes_on_the_results": {"notes": ["There are imaginary modes at 2 of the 2 wavevectors that were calculated. The lowest calculated mode is 69i cm⁻¹ at the zone-boundary point q = (0, 0, 1) ≡ (1, 0, 0). It has 64% of its kinetic energy on O, 16% on H and 14% on Sc. H moves furthest. So the crystal would distort at 0 K, unless zero-point motion prevents it. Heat can make such a structure stable, which harmonic phonons can't show.", "The optical frequencies at Γ are without the shift of the longitudinal modes, which takes none above the highest.", "The sums over the modes don't count as values, since they need every mode to be real. With every imaginary mode, which is 0.5% of all, taken as a real one of the same size, the sums over the zone give a mean frequency of 914 cm⁻¹, a zero-point energy of 170.0 meV per atom, and at 298 K an entropy of 12.0 and a heat capacity of 11.5 J/(K·mol of atoms). The lowest gap in the spectrum runs from 382 to 390 cm⁻¹."]}, "run_times": {"this_property": ["Our DFT code, r²SCAN+rVV10 single point, 89 runs: from 21 s (72 atoms, 16 k-points) to 2.5 min (144 atoms, 8 k-points) on 16 vCPUs, summing to 90 min.", "Our DFT code, r²SCAN DFPT permittivity and Born charges with their ground state (72 atoms, 2×2×2 k-mesh, further k-points of its own for the field's response): 78 s on 16 vCPUs (Intel Xeon).", "phonopy, phonon spectrum and thermal properties from given force constants (72 atoms): 52 s on 4 vCPUs (Intel Xeon).", "phonopy, phonon density of states from given force constants (72 atoms): 7 s on 4 vCPUs (Intel Xeon).", "phonopy, phonon dispersion from given force constants (72 atoms): 4 s on 4 vCPUs (Intel Xeon).", "Together these used 24 vCPU-hours."]}}